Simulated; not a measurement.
{"formula": "PuNi4Cd", "space_group": "F-43m", "property": "plasma frequency and Fermi velocity", "method": {"name": "r²SCAN", "program": "The DFT code and BoltzTraP2 26.3.1", "known_error": "In our tests on 28 metals, its plasma frequencies missed the measured ones by 13% in the median and were mostly too high, most of all in the magnets Fe and FeSn, at 1.7 and 2.6 times the measured."}, "notes": ["BoltzTraP2 interpolated the bands from 132 irreducible k-points. The sums over the Fermi surface are at 300 K, without spin–orbit coupling, averaged over magnetic domains. The plasma frequency is Drude's, unscreened. All electrons are taken to have one mean free path λ, which isn't calculated. Correlations that make electrons heavier are left out.", "In reality an actinide's 5f bands are much changed by spin–orbit coupling and by correlation, which are left out, so these figures are only a rough guide wherever those bands reach the Fermi level.", "These are the figures of the magnetic order that is given, and can change much with that order.", "The remaining notes are on the crystal's structure and ground state.", "A partly filled 5f shell has several states in r²SCAN, and a calculation can end in one that is up to 0.1 eV per atom above the lowest, with another gap and another ranking of the magnetic orders. In our tests, r²SCAN's volumes for metals with moments on plutonium ran from 6% too small to 10% too large.", "The ground state's moments on plutonium are the spins alone, without the orbital moments that spin–orbit coupling brings. The real moments on plutonium, and their order, may be quite different, and in many such metals they vanish.", "DFT can miss strong correlation in the 5f bands of plutonium, so the real states at the Fermi level may be quite different.", "r²SCAN can give a metal moments that are too large, or that the real one lacks, and can choose the wrong order."], "caution": "The crystal's structure or ground state is in some doubt; see the notes after the results.", "values": {"plasma_frequency_eV": 2.06, "rms_fermi_velocity_1e5_m_per_s": 1.66, "resistivity_times_mean_free_path_1e-16_ohm_m2": 21.5, "spin_polarisation_of_current_percent": -29}, "structure": {"cell": {"a": 7}, "sites": [["Pu", "4a", 0, 0, 0], ["Ni", "16e", 0.6236, 0.6236, 0.6236], ["Cd", "4c", 0.25, 0.25, 0.25]], "relaxed_in": "r²SCAN", "starting_structure": "a calculated one from the Open Quantum Materials Database"}, "ground_state": {"method": "r²SCAN", "program": "dft", "energy_above_hull_meV_per_atom": 0, "magnetic_order": "ferrimagnetic"}, "notes_on_the_results": {"notes": ["The mean plasma frequency is 1.23 eV for the majority spin and 1.66 eV for the minority spin, which add in squares. In these sums the two spins have 0.44 and 0.41 states per eV and atom, with root-mean-square velocities of 1.37 and 1.92 × 10⁵ m/s. With one relaxation time, the current's spin polarisation is 29%, in favour of the minority spin.", "The remaining notes are on the crystal's structure and ground state.", "Relaxing the crystal in its magnetic order failed or led to another order, so its structure is not its own minimum."]}, "run_times": {"this_property": ["r²SCAN single point with band energies, 5 runs (12 atoms, 500 k-points, spin-polarised): from 3.2 min to 9.4 min (both of those: bands at 58 k-points) on 16 vCPUs, summing to 28 min.", "BoltzTraP2, band interpolation and Boltzmann transport, 2 runs (12 atoms): 6 s (20 bands, 58 irreducible k-points) and 6 s (21 bands, 132 irreducible k-points) on 4 vCPUs (Intel Xeon).", "Together these used 7.4 vCPU-hours."]}}